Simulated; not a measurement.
{"material": "amorphous SiO₂/largely crystalline HfO₂ with an oxide layer of 75% Be and 25% Th", "family": "dipole layers between amorphous silica and largely crystalline hafnia", "design": {"dopant": "Be", "codopant": "Th", "share": 25}, "added_cations_1e14_per_cm2": {"Be": 5.44, "Th": 1.81}, "method": "Learned potentials made this structure. NEP89 quenched the two films, and PET-MAD relaxed them, and then, with every mass set to 25 u, melted the middle of the stack at 5000 K, held it at 3200 K for 4.5 ps, cooled it to 1400 K in 9 ps and then to 100 K, and relaxed it. r²SCAN at 500 eV (PAW, Γ point, dipole correction) then relaxed it for up to 12 steps, towards 0.12 eV/Å. Atoms tagged 0 stayed where the potentials put them, and those tagged 2 moved as one body. The undoped stacks' and crystalline oxides' values were calculated beforehand in the DFT code, with the same PAW files. A threshold shift is the vacuum step of a blank, which is the same stack with a layer of HfO₂, less this stack's.", "check_against_measurements": "This method missed its check: for six elements, differences between mean shifts were 0.32 V off, where 0.25 was allowed and predicting no change gives 0.44. That supports a large change's direction, and not its size. The other quantities are unchecked. No measured shift was compared for Be. No measured shift was compared for Th.", "limits": "There is no silicon channel, gate metal or fixed charge, and the layer was put at the interface by hand. The potentials have no explicit long-range electrostatics. PET-MAD's energies favour large dipoles more than r²SCAN's do, so it probably exaggerates differences between layers. The slab's free faces can set its gap. The melt's height is fixed by an assumed volume for each oxide, which the added thickness mostly repeats.", "note": "This is one small glass. Its step scatters from glass to glass by 0.6 to 1.2 V, depending on the layer, so only the mean of many is a prediction. A state's shares are as the DFT code divides it among the atoms, and another division would give other shares.", "zero_of_the_shifts": "The blank only adds HfO₂ to HfO₂, which should shift nothing, yet its vacuum step lies 0.26 ± 0.05 V from that of the stack with no layer, for an unknown cause. So the zero of these shifts is unsure by about that much, and those from the blank were mostly more negative than the measured ones. This layer's mean shift is negative from the blank and positive from the stack with no layer, so the calculation doesn't show which way it moves a threshold.", "threshold_shift_of_all_cells_V": {"mean": -0.109, "standard_error": 0.065, "cells": 127, "mean_from_the_stack_with_no_layer": 0.157}, "r2SCAN": {"vacuum_step_hafnia_less_silica_eV": -0.843, "slab_gap_eV": 4.534, "highest_filled_state_shares": {"O": 0.95, "Si": 0.0, "Hf": 0.04, "Th": 0.0, "Be": 0.0}, "lowest_empty_state_shares": {"O": 0.39, "Si": 0.0, "Hf": 0.6, "Th": 0.01, "Be": 0.0}, "threshold_shift_V": -1.053, "largest_force_left_eV_per_angstrom": 1.302, "dopants": {"Be": {"effective_coordination_number": 3.05, "oxygen_bond_angstrom": 1.565, "share_of_its_oxygens_on_Si": 0.54, "share_of_its_oxygens_on_Hf": 0.38}, "Th": {"effective_coordination_number": 5.57, "oxygen_bond_angstrom": 2.339, "share_of_its_oxygens_on_Si": 0.42, "share_of_its_oxygens_on_Hf": 0.75}}, "Si_O_Si_bridges": 42, "oxygens_on_one_Si": 12, "O_O_bonds": 0}, "structure_from_the_learned_potentials": {"cell_angstrom": [10.5, 10.5, 28.0], "elements": "O O O O Si Si O Si Si Si Si O O Si O O O O Si O O O Si O O O Si Si O Si Si Si Si O O O O Si O O O Si O Si O O O O Si O O O O O O Si Si O Si O O O O O Si O O O O Si O O Hf O O O O O O O O O O O O O O Hf O Hf O Hf O O Hf O O O O O Hf Hf O Hf O O O O O Hf O Hf Hf Hf O Hf O Hf O Hf O O O O O O Hf Hf Hf O Hf O O O Hf Hf Hf O O O O Hf Hf O O Th O Be Th O O O O O O Be Be O O Be Be Be", "tags": "111001101011111101001001001001000101011101111011100000110100111010100101112111121122211222112212121121212222222112221212121211122212112121121112111111111111111111", "positions_angstrom": [[1.313, 3.079, 10.34], [0.134, 6.482, 13.096], [8.403, 2.299, 19.076], [1.158, 9.436, 7.222], [10.282, 9.322, 8.028], [7.544, 8.04, 11.222], [3.546, 5.626, 15.812], [3.871, 9.848, 6.536], [1.641, 2.824, 13.762], [7.702, 5.45, 6.488], [3.667, 0.295, 9.413], [4.56, 6.694, 11.075], [1.352, 5.686, 10.94], [9.804, 7.841, 13.055], [2.871, 3.056, 14.8], [1.965, 1.769, 12.526], [6.388, 6.367, 6.288], [10.368, 0.888, 11.115], [8.786, 3.986, 8.881], [4.925, 8.612, 6.366], [10.231, 4.646, 9.089], [4.45, 1.598, 8.858], [5.206, 7.167, 7.049], [8.322, 0.276, 13.593], [5.641, 7.363, 8.614], [8.546, 9.056, 5.448], [5.066, 9.766, 12.09], [4.771, 2.083, 7.344], [7.656, 3.997, 5.753], [1.178, 4.586, 9.771], [1.164, 9.407, 5.61], [3.706, 4.853, 7.944], [9.131, 0.048, 5.851], [4.915, 4.978, 9.052], [3.899, 6.18, 7.009], [8.146, 3.728, 10.365], [9.299, 10.493, 7.481], [7.19, 3.757, 11.698], [6.887, 2.144, 14.781], [9.605, 8.282, 14.585], [9.624, 7.906, 7.568], [9.973, 9.821, 10.891], [2.792, 6.546, 12.978], [7.011, 1.152, 13.414], [5.573, 0.417, 13.101], [0.422, 7.996, 5.202], [2.25, 0.697, 10.07], [7.085, 6.711, 10.42], [5.577, 6.278, 9.825], [3.931, 3.467, 7.113], [6.352, 2.299, 7.212], [4.395, 0.877, 6.301], [0.125, 0.099, 5.145], [2.744, 9.601, 5.351], [8.476, 9.24, 10.608], [1.35, 1.625, 11.026], [9.46, 7.758, 5.932], [0.013, 9.053, 12.236], [7.792, 2.586, 6.559], [8.871, 6.288, 5.712], [6.313, 8.82, 11.807], [4.522, 10.197, 10.634], [7.562, 4.415, 13.202], [8.246, 1.367, 5.569], [3.939, 4.079, 15.507], [8.867, 2.793, 7.77], [1.647, 9.59, 15.396], [2.251, 5.004, 8.643], [7.91, 5.144, 8.093], [1.47, 5.735, 12.564], [3.472, 9.816, 8.124], [0.231, 9.342, 9.561], [2.032, 2.32, 17.627], [3.267, 7.857, 17.083], [1.5, 9.395, 22.853], [0.737, 0.805, 17.112], [0.571, 6.084, 18.959], [0.419, 2.213, 14.578], [3.302, 5.858, 18.971], [6.742, 5.897, 22.855], [5.758, 9.324, 18.619], [6.081, 9.27, 15.498], [1.814, 7.645, 21.036], [9.558, 9.4, 22.803], [9.554, 5.904, 22.81], [6.414, 1.046, 17.349], [8.46, 5.885, 19.21], [5.595, 0.647, 22.424], [4.345, 4.154, 20.843], [8.187, 5.9, 21.333], [3.326, 0.619, 17.298], [4.594, 7.53, 18.692], [4.344, 0.647, 20.838], [7.07, 4.149, 21.04], [7.308, 5.69, 17.45], [7.069, 0.648, 21.039], [5.854, 7.201, 17.016], [4.3, 5.907, 22.801], [5.725, 2.35, 19.325], [3.94, 3.409, 17.014], [5.599, 4.149, 22.427], [4.705, 0.577, 18.762], [7.069, 7.649, 21.042], [4.759, 4.02, 18.812], [1.818, 0.647, 21.036], [9.597, 0.649, 20.849], [9.556, 2.398, 22.804], [6.743, 9.399, 22.855], [1.815, 4.151, 21.03], [2.932, 9.396, 21.32], [4.302, 9.4, 22.792], [9.754, 0.662, 18.668], [1.96, 9.524, 17.376], [0.352, 0.647, 22.43], [9.596, 4.151, 20.85], [5.594, 7.648, 22.428], [0.506, 9.481, 18.881], [0.353, 4.148, 22.431], [0.551, 7.716, 17.076], [0.35, 7.646, 22.434], [5.803, 6.47, 13.468], [1.499, 5.894, 22.854], [3.286, 9.342, 19.191], [1.499, 2.401, 22.847], [8.376, 7.385, 12.462], [1.359, 4.171, 17.515], [9.716, 6.564, 15.763], [2.935, 5.898, 21.322], [8.185, 9.399, 21.332], [4.302, 2.399, 22.792], [10.123, 4.317, 18.77], [6.743, 2.398, 22.851], [8.836, 0.044, 16.827], [0.45, 2.382, 18.974], [8.187, 2.398, 21.33], [9.815, 7.78, 18.792], [2.934, 2.4, 21.317], [3.204, 2.415, 19.237], [9.233, 4.931, 17.055], [9.597, 7.646, 20.849], [0.927, 5.752, 15.527], [1.924, 6.109, 17.22], [7.165, 9.39, 17.149], [4.344, 7.647, 20.84], [8.437, 9.442, 19.177], [10.246, 0.138, 14.953], [5.314, 4.109, 14.722], [3.643, 7.448, 12.092], [4.654, 7.707, 15.046], [3.982, 8.787, 12.818], [7.772, 5.996, 15.257], [1.361, 4.227, 13.053], [8.455, 7.623, 17.22], [5.834, 5.702, 18.918], [5.849, 4.598, 11.385], [6.552, 2.232, 16.33], [7.202, 5.868, 13.849], [6.675, 3.599, 17.282], [7.058, 2.211, 12.155], [6.638, 3.612, 14.261], [6.998, 2.336, 18.41], [5.317, 5.785, 12.189]]}, "structure_after_r2SCAN": {"cell_angstrom": [10.5, 10.5, 28.0], "elements": "O O O O Si Si O Si Si Si Si O O Si O O O O Si O O O Si O O O Si Si O Si Si Si Si O O O O Si O O O Si O Si O O O O Si O O O O O O Si Si O Si O O O O O Si O O O O Si O O Hf O O O O O O O O O O O O O O Hf O Hf O Hf O O Hf O O O O O Hf Hf O Hf O O O O O Hf O Hf Hf Hf O Hf O Hf O Hf O O O O O O Hf Hf Hf O Hf O O O Hf Hf Hf O O O O Hf Hf O O Th O Be Th O O O O O O Be Be O O Be Be Be", "tags": "111001101011111101001001001001000101011101111011100000110100111010100101112111121122211222112212121121212222222112221212121211122212112121121112111111111111111111", "positions_angstrom": [[1.225, 2.997, 10.313], [0.047, 6.238, 13.15], [8.504, 1.737, 18.914], [1.158, 9.436, 7.222], [10.282, 9.322, 8.028], [7.554, 7.847, 11.105], [3.773, 5.266, 15.676], [3.871, 9.848, 6.536], [2.045, 2.631, 13.713], [7.702, 5.45, 6.488], [3.634, 0.308, 9.404], [4.567, 6.394, 11.045], [1.321, 5.509, 11.031], [9.77, 7.658, 13.017], [3.635, 3.07, 13.982], [1.957, 1.569, 12.451], [6.388, 6.367, 6.288], [10.356, 0.735, 11.136], [8.786, 3.986, 8.881], [4.925, 8.612, 6.366], [10.229, 4.658, 9.081], [4.45, 1.598, 8.858], [5.206, 7.167, 7.049], [8.598, 0.014, 13.416], [5.641, 7.363, 8.614], [8.546, 9.056, 5.448], [5.085, 9.542, 11.973], [4.771, 2.083, 7.344], [7.656, 3.997, 5.753], [1.168, 4.523, 9.769], [1.164, 9.407, 5.61], [3.706, 4.853, 7.944], [9.131, 0.048, 5.851], [4.977, 4.922, 8.986], [3.899, 6.18, 7.009], [8.163, 3.581, 10.317], [9.299, 10.493, 7.481], [7.206, 3.408, 11.63], [7.065, 1.769, 14.644], [9.684, 8.073, 14.558], [9.624, 7.906, 7.568], [9.996, 9.658, 10.895], [2.785, 6.287, 12.987], [7.224, 0.801, 13.275], [5.809, 0.007, 13.042], [0.422, 7.996, 5.202], [2.161, 0.694, 9.908], [7.109, 6.445, 10.384], [5.588, 6.226, 9.755], [3.931, 3.467, 7.113], [6.352, 2.299, 7.212], [4.395, 0.877, 6.301], [0.125, 0.099, 5.145], [2.744, 9.601, 5.351], [8.524, 9.046, 10.552], [1.297, 1.528, 10.963], [9.46, 7.758, 5.932], [0.077, 8.798, 12.174], [7.792, 2.586, 6.559], [8.871, 6.288, 5.712], [6.194, 8.626, 11.271], [4.356, 10.269, 10.736], [7.701, 4.057, 13.088], [8.246, 1.367, 5.569], [4.326, 3.799, 15.31], [8.867, 2.793, 7.77], [1.802, 9.1, 15.223], [2.251, 5.004, 8.643], [7.91, 5.144, 8.093], [1.436, 5.472, 12.663], [3.472, 9.816, 8.124], [0.265, 9.272, 9.545], [2.125, 1.827, 17.283], [3.447, 7.399, 16.944], [1.633, 8.87, 22.628], [0.871, 0.222, 16.97], [0.728, 5.598, 18.794], [1.406, 1.892, 15.027], [3.459, 5.347, 18.769], [6.876, 5.371, 22.63], [5.873, 8.845, 18.41], [6.296, 8.86, 15.287], [1.948, 7.119, 20.811], [9.691, 8.874, 22.578], [9.687, 5.379, 22.585], [6.544, 0.551, 17.172], [8.594, 5.35, 18.967], [5.728, 0.122, 22.199], [4.478, 3.629, 20.618], [8.32, 5.375, 21.108], [3.454, 0.109, 17.064], [4.796, 7.021, 18.498], [4.478, 0.122, 20.613], [7.203, 3.624, 20.815], [7.474, 5.198, 17.18], [7.202, 0.123, 20.814], [6.076, 6.814, 16.82], [4.434, 5.382, 22.576], [5.831, 1.86, 19.138], [4.066, 2.902, 16.667], [5.732, 3.623, 22.202], [4.826, 0.108, 18.537], [7.202, 7.124, 20.817], [4.853, 3.506, 18.574], [1.951, 0.122, 20.811], [9.73, 0.123, 20.624], [9.69, 1.873, 22.579], [6.877, 8.874, 22.63], [1.948, 3.626, 20.805], [3.066, 8.871, 21.094], [4.435, 8.874, 22.568], [9.861, 0.156, 18.473], [2.096, 9.01, 17.27], [0.485, 0.121, 22.206], [9.729, 3.626, 20.626], [5.727, 7.123, 22.203], [0.629, 8.968, 18.749], [0.486, 3.622, 22.206], [0.744, 7.234, 16.913], [0.483, 7.12, 22.209], [5.857, 6.124, 13.326], [1.632, 5.368, 22.629], [3.402, 8.863, 18.988], [1.632, 1.875, 22.622], [8.326, 7.304, 12.422], [1.537, 3.718, 17.349], [9.929, 6.159, 15.519], [3.068, 5.373, 21.097], [8.318, 8.873, 21.107], [4.435, 1.874, 22.567], [10.278, 3.85, 18.543], [6.876, 1.873, 22.626], [8.996, -0.406, 16.593], [0.544, 1.9, 18.661], [8.32, 1.873, 21.105], [9.972, 7.269, 18.597], [3.067, 1.875, 21.092], [3.308, 1.923, 18.951], [9.442, 4.498, 16.789], [9.73, 7.12, 20.624], [1.161, 5.331, 15.321], [2.104, 5.631, 17.051], [7.337, 8.883, 16.968], [4.477, 7.122, 20.615], [8.553, 8.933, 18.952], [10.553, -0.199, 14.833], [5.894, 4.008, 14.997], [3.646, 7.157, 12.061], [4.751, 7.407, 14.932], [4.08, 8.498, 12.714], [7.983, 5.638, 15.052], [1.232, 3.934, 13.104], [8.646, 7.137, 17.023], [5.961, 5.182, 18.628], [5.791, 4.122, 11.426], [6.736, 1.754, 16.202], [7.182, 5.45, 13.783], [6.899, 3.065, 17.154], [7.212, 1.832, 11.997], [6.998, 3.283, 14.285], [7.116, 1.828, 18.252], [5.337, 5.399, 12.085]]}, "run_times": ["melt and quench of 2 cells with the learned potential PET-MAD, 64 runs (162 atoms): 2,350 to 7,315 s each on 4 vCPUs (AMD EPYC, Intel Xeon).", "r²SCAN relaxation, 128 runs (162 atoms): 141 to 1,270 s each on 16 vCPUs (AMD EPYC, Intel Xeon).", "HSE06 single point, 4 runs (162 atoms): 645 to 1,052 s each on 16 vCPUs (AMD EPYC, Intel Xeon)."]}